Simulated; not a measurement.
{"formula": "KNa2NiO2", "space_group": "I4/mmm", "property": "band gap", "method": {"name": "HSE06, without phonons or spin–orbit coupling", "program": "dft", "known_error": "In our tests on 44 magnetic insulators of 3d metals, HSE06 missed the measured gap, mostly an edge of absorption, by 0.7 eV on average, and was usually too wide."}, "notes": ["Whether the gap is direct is judged in the zone of the magnetic cell, which is twice as large as the crystal's primitive cell and folds its bands.", "Excitations within a partly filled d shell can absorb light far below this gap.", "The remaining notes are on the crystal's structure and ground state.", "r²SCAN can choose the wrong magnetic order, or give one to a crystal that really has none."], "caution": "The crystal's structure or ground state is in some doubt; see the notes after the results.", "structure": {"cell": {"a": 4.621, "c": 9.083}, "sites": [["K", "2a", 0, 0, 0], ["Na", "4d", 0, 0.5, 0.25], ["Ni", "2b", 0, 0, 0.5], ["O", "4e", 0, 0, 0.3069]], "relaxed_in": "r²SCAN", "starting_structure": "a calculated one from the Materials Cloud three-dimensional crystals database, as copied in the data set Massive Atomic Diversity"}, "values": {"band_gap_eV": 2.96, "gap_type": "indirect", "least_direct_gap_eV": 3.0, "sizes_of_the_largest_moments_within_atomic_spheres_μB": {"Ni": 0.89}}, "ground_state": {"method": "r²SCAN", "program": "dft", "energy_above_hull_meV_per_atom": 18, "band_gap_eV": 0.8, "magnetic_order": "antiferromagnetic", "kind_of_order_is_decided_in_this_method": false}, "notes_on_the_results": {"notes": ["The remaining notes are on the crystal's structure and ground state.", "The magnetic order is undecided, since the lowest states are too close to rank with confidence.", "The gap depends on the order: in r²SCAN and on the same k-points, another state, with a net moment of 1.0 μB per formula unit, has a gap that is 0.10 eV narrower.", "In its magnetic order, a distortion shifts atoms by up to 0.03 Å, which is averaged out in the structure that is given."]}, "run_times": {"this_property": ["HSE06 single point with band energies (12 atoms, 50 k-points, bands at 4 k-points, spin-polarised): 36 s on 16 vCPUs (AMD EPYC)."]}}